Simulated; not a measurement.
{"formula": "YNiGa3", "space_group": "Pnma", "property": "relaxed structure and formation energy", "method": {"name": "r²SCAN", "program": "dft", "known_error": "On alloys and other crystals with few anions or none in our tests, it missed measured formation enthalpies by 0.05 eV per atom and volumes by 1.5% on average. Its competing phases and elements may have used any of our builds. Put on one zero, their energies agreed within 0.13 meV per atom in nine of ten, but about one magnetic run in fifty ended in another state."}, "notes": ["A learned potential took the relaxation's first steps, and DFT finished it. No distortion of lower symmetry was looked for, except any that an order of spins or orbitals brings, so the crystal may be unstable against one.", "The hull is built from a list of measured and predicted phases of these elements, in the same method. Most of those were relaxed by a learned potential and then loosely by DFT, which in a few left the potential's cell as it was.", "In our tests the cohesive energies of 22 transition metals missed by 0.4 eV per atom on average, and a compound carries its elements' errors in proportion.", "The states at the Fermi level are averaged over about 0.1 eV.", "A label such as Ga1 counts that element's sites, in the structure's order.", "The formation energy is relative to hcp Y (ferromagnetic in r²SCAN, unlike the real metal; the moments lower that metal by about 40 meV per Y atom), ferromagnetic fcc Ni and α-Ga.", "Our list of phases has no other structure of this formula, so none was compared."], "structure": {"cell": {"a": 8.074, "b": 4.059, "c": 10.412}, "sites": [["Y", "4c", 0.1918, 0.25, 0.0153], ["Ni", "4c", 0.0977, 0.25, 0.3532], ["Ga", "4c", 0.0585, 0.25, 0.5853], ["Ga", "4c", 0.3606, 0.25, 0.7197], ["Ga", "4c", 0.3826, 0.25, 0.2987]], "relaxed_in": "r²SCAN", "before_relaxation": {"source": "a calculated one from the Alexandria database", "space_group": "Pnma", "cell": {"a": 8.15, "b": 4.095, "c": 10.521}, "sites": [["Y", "4c", 0.192, 0.25, 0.0159], ["Ni", "4c", 0.0963, 0.25, 0.3531], ["Ga", "4c", 0.06, 0.25, 0.5854], ["Ga", "4c", 0.3602, 0.25, 0.7191], ["Ga", "4c", 0.3832, 0.25, 0.3018]]}}, "values": {"formation_energy_eV_per_atom": -0.625, "energy_above_hull_meV_per_atom": 15, "cohesive_energy_eV_per_atom": 4.08, "band_gap_eV": 0.0, "states_at_fermi_level_per_eV_per_atom": 0.34, "unenhanced_sommerfeld_coefficient_mJ_per_K2_per_mol_of_atoms": 0.8, "density_g_per_cm3": 6.95, "volume_Å3_per_atom": 17.06, "magnetic_order": "none", "dimensions_of_bonding": 3, "is_polar": false, "nearest_neighbours_Å": {"Ni–Ga": 2.35, "Y–Ga": 2.95}, "neighbours": {"Y": "11 Ga at 2.95 to 3.62 Å, 2 Ni at 3.14 Å and 2 Y at 3.72 Å [2 more Ni at 3.55 to 3.60 Å]", "Ni": "7 Ga at 2.35 to 2.48 Å and 2 Y at 3.14 Å", "Ga1": "3 Ni (1 at 2.44 and 2 at 2.47 Å), 6 Ga at 2.58 to 3.05 Å and 3 Y (2 at 2.95 and 1 at 3.14 Å)", "Ga2": "2 Ni at 2.48 Å, 6 Ga at 2.58 to 2.94 Å and 4 Y (2 at 2.97, 1 at 3.37 and 1 at 3.62 Å)", "Ga3": "2 Ni at 2.35 and 2.37 Å (152° apart), 6 Ga (2 at 2.91, 2 at 2.94 and 2 at 3.05 Å) and 4 Y (2 at 3.09, 1 at 3.16 and 1 at 3.33 Å) [distorted cuboctahedron]"}, "shortest_distances_of_other_pairs_Å": {"Ni–Ni": 3.99}, "lowest_mixture_of_other_formulas": [{"formula": "YGa2", "space_group": "P6/mmm", "share_of_atoms": 0.4, "formation_energy_eV_per_atom": -0.773, "structure_is_from": "the Materials Project"}, {"formula": "Ni2Ga3", "space_group": "P-3m1", "share_of_atoms": 0.333, "formation_energy_eV_per_atom": -0.426, "structure_is_from": "the Materials Project"}, {"formula": "YNiGa2", "space_group": "Cmmm", "share_of_atoms": 0.267, "formation_energy_eV_per_atom": -0.708, "structure_is_by_analogy": true}], "energy_above_that_mixture_meV_per_atom": 15}, "notes_on_the_results": {"notes": ["The YNiGa₂ in the mixture lies 14 meV per atom below a measured form, which is in space group Cmcm (COD 1523101).", "The relaxed crystal is itself among the listed phases, one built by analogy with a form of YNiAl₃.", "No lower state came from starting with parallel or opposed spins."]}, "run_times": {"relaxation_and_ground_state": ["The learned potential PET-OMat, first guess at the structure, which DFT may not use (20 atoms): 9 s on 4 vCPUs (Intel Xeon).", "r²SCAN single point, 2 runs (20 atoms): 16 s (108 k-points, light settings) and 36 s (36 k-points, spin-polarised) on 4 vCPUs (AMD EPYC).", "r²SCAN single point, 9 runs: from 12 s (20 atoms, 108 k-points, spin-polarised, light settings) to 94 s (40 atoms, 54 k-points, spin-polarised, light settings) on 16 vCPUs, summing to 4.1 min.", "r²SCAN relaxation (20 atoms, 120 k-points, 5 steps): 16 s on 16 vCPUs (AMD EPYC).", "r²SCAN single point with band energies (20 atoms, 144 k-points, bands at 143 k-points): 19 s on 16 vCPUs (AMD EPYC).", "Together these used 78 vCPU-minutes."]}}